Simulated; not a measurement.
{"material": "amorphous Hf₆₅Si₁₉Ba₁₆ oxide", "family": "amorphous high-κ oxides", "design": {"base": "Hf", "second": "Ba", "second_percent": 16, "third": "Si", "third_percent": 19, "fourth": null, "fourth_percent": 0, "nitrogen": 0}, "nominal_atomic_percent": {"Ba": 5.63, "Hf": 22.89, "O": 64.79, "Si": 6.69}, "method": "The learned potential PET-MAD-S 1.6 cooled 6 melts of about 100 atoms (starting temperature 4400 to 4500 K) at 97 to 99 K/ps, with its pressure corrected to DFT's, to 45% of their starting temperature, and then to 300 K in a few ps. r²SCAN+rVV10 then relaxed each glass's atoms and volume at 0 K. Springs kept the hot anions from pairing. So fast a quench leaves more disorder than a real glass has, and the composition may really crystallise or unmix. VASP then calculated the cells in r²SCAN+rVV10 at one k-point, without spin. A cell counts as relaxed if no force is over 0.15 eV/Å. A learned potential proposes how the ions follow a strain or a field, and directions in which it slides are pinned. That can leave one cell's modulus a fifth too high. The moduli are Voigt's averages, an upper bound. Neighbours are counted within 1.32 times the cation's usual distance to its three nearest anions, and their means are over the cations. The mean bond length averages each kind of bond's median. The formation energy is from the elements' crystals and molecules, whose runs had their own cutoff and k-meshes, with no correction. The electrons' responses are plain r²SCAN's. The spectrum is of independent electrons on a finer mesh, with the empty bands raised by HSE06's shift. Tauc's line is fitted where α is 30,000 to 200,000 per cm, and no gap is given where it ends well below the cells' lowest transitions. The index is at 633 nm, from ε∞ in a finite field, with that spectrum's dispersion.", "check_against_measurements": {"summary": "Against measurements on dense films and bulk glasses of oxides and oxynitrides, this method's mean error, and its root-mean-square error in a change, were: density 1% low and 5% (45 cases); Young's modulus 18% low and 21% (29 cases); index 1% high and 3% (34 cases); dielectric constant κ 3% low and 37% (76 cases); Tauc gap 13% low and 23% (31 cases, and 1 with no value). Over amorphous materials of all sorts, they were 1% high and 2% for 50 bond lengths, and 1% high and 13% for 53 coordination numbers. No formation energy or thermal conductivity was compared.", "properties": {"density": {"bar": "met", "least_change_taken_as_resolved": "12%"}, "Young's modulus": {"bar": "missed, with an error in a change of 21% (23% among films), against a bar of 11% and 64% for predicting no change", "least_change_taken_as_resolved": "26%"}, "refractive index": {"bar": "missed, with an error in a change of 4.1% among films, against a bar of 3.5% and 19% for predicting no change", "least_change_taken_as_resolved": "7%"}, "dielectric constant κ": {"bar": "missed, with an error in a change of 37% (45% among films), against a bar of 15% and 90% for predicting no change", "least_change_taken_as_resolved": "57%"}, "Tauc gap": {"bar": "missed, with an error in a change of 23%, against a bar of 9% and 39% for predicting no change", "least_change_taken_as_resolved": "26%"}, "mean bond length": {"bar": "missed, with an error in a change of 2.7% among films, against a bar of 2% and 22% for predicting no change", "least_change_taken_as_resolved": "4%"}, "mean coordination number": {"bar": "missed, with an error in a change of 13% (15% among films), against a bar of 10% and 69% for predicting no change", "least_change_taken_as_resolved": "17%"}}}, "density_g_per_cm3": {"mean": 7.217, "standard_error": 0.075, "cells": 6}, "youngs_modulus_gpa": {"mean": 95.416, "standard_error": 2.224, "cells": 6}, "refractive_index": {"mean": 1.904, "standard_error": 0.013, "cells": 4}, "static_dielectric_constant": {"mean": 13.831, "standard_error": 0.444, "cells": 4}, "tauc_gap_ev": {"mean": 5.791, "standard_error": 0.026, "cells": 4}, "mean_coordination": {"mean": 5.943, "standard_error": 0.024, "cells": 6}, "mean_bond_length_angstrom": {"mean": 2.182, "standard_error": 0.006, "cells": 6}, "formation_energy_ev_per_atom": {"mean": -3.528, "standard_error": 0.005, "cells": 6}, "reuss_lower_bound_on_youngs_modulus_gpa": 80.961, "neighbours": {"Ba": {"O": {"number": 7.706, "median_distance_angstrom": 2.821}}, "Hf": {"O": {"number": 6.043, "median_distance_angstrom": 2.089}}, "O": {"Ba": {"number": 0.672, "median_distance_angstrom": 2.821}, "Hf": {"number": 2.138, "median_distance_angstrom": 2.089}, "Si": {"number": 0.421, "median_distance_angstrom": 1.635}}, "Si": {"O": {"number": 4.1, "median_distance_angstrom": 1.635}}}, "spectrum": {"note": "Near and below the gap it includes the defect states that so fast a quench leaves.", "photon_energy_ev": [4.8, 5.3, 5.8, 6.3, 6.8, 7.3, 7.8, 8.3, 8.8], "epsilon_2": [0.0, 0.0, 0.052, 0.334, 1.223, 2.457, 3.528, 4.069, 4.204]}, "notes_on_the_results": {"remarks": ["HSE06's highest filled and lowest empty levels at Γ, which may be a defect's, lie 5.26, 5.57, 5.56, 5.39 eV apart in the cells. It puts the six levels on each side of the gap 1.10 eV further apart, on average, than r²SCAN does.", "Tauc's line is fitted to the cells' mean r²SCAN spectrum of independent electrons, raised by that much, where α is 30,000 to 200,000 cm⁻¹. α first reaches 10,000 cm⁻¹ at 5.90 eV and 100,000 cm⁻¹ at 6.60 eV.", "The cells' own indices are 1.899, 1.942, 1.886, 1.889, and those cells' mean density is 7.202 g/cm³."]}, "run_times": ["melt and quench on the learned potential PET-MAD-S 1.6 (with VASP's single points, to correct its pressure), 6 runs (99 to 102 atoms): 6,385 to 8,451 s each on 4 vCPUs (AMD EPYC).", "r²SCAN+rVV10 relaxation in VASP, 6 runs (99 to 102 atoms): 330 to 968 s each on 16 vCPUs (AMD EPYC, Intel Xeon).", "r²SCAN response to a field in VASP, 4 runs (99 to 102 atoms): 1,088 to 2,795 s each on 16 vCPUs (AMD EPYC, Intel Xeon).", "r²SCAN+rVV10 force constants in VASP, 4 runs (99 to 102 atoms): 605 to 916 s each on 16 vCPUs (AMD EPYC, Intel Xeon).", "r²SCAN+rVV10 elastic constants in VASP, 6 runs (99 to 102 atoms): 992 to 1,890 s each on 16 vCPUs (AMD EPYC, Intel Xeon).", "HSE06 levels in VASP, 4 runs (99 to 102 atoms): 275 to 429 s each on 16 vCPUs (AMD EPYC, Intel Xeon).", "r²SCAN optical spectrum in VASP, 4 runs (99 to 102 atoms): 798 to 1,214 s each on 16 vCPUs (AMD EPYC)."]}